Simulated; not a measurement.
{"formula": "GaNb(PO4)2(SO4)", "space_group": "Cc", "property": "effective masses", "method": {"name": "r²SCAN without spin–orbit coupling or phonons, as the bare bands' conductivity masses, averaged over each edge's carriers at 300 K", "program": "The DFT code and BoltzTraP2 26.3.1"}, "notes": ["A carrier's mass is the harmonic mean over directions.", "The distance to the next band is the least at one k-point, among the states within 0.1 eV of the edge.", "Values are capped at 50 mₑ. A heavier mass is only rough, and the interpolation's noise can make it far too light.", "Coordinates of k are in the reciprocal axes of the conventional cell.", "The remaining notes are on the crystal's structure and ground state.", "In a wide-gap oxide of Ti, V, Nb, Ta, Mo or W, the gap in r²SCAN is typically 0 to 15% below the measured edge of absorption, by our tests."], "caution": "Some of these results are doubtful; see the notes after them.", "structure": {"cell": {"a": 14.793, "b": 8.553, "c": 8.835, "beta": 124.46}, "sites": [["Ga", "4a", -0.0067, 0.2482, -0.0013], ["Nb", "4a", 0.2157, 0.2589, 0.644], ["P", "4a", 0.0944, 0.4709, 0.8119], ["P", "4a", 0.4637, 0.4081, 0.8041], ["S", "4a", 0.2527, 0.1081, 0.3243], ["O", "4a", 0.0393, 0.3662, 0.8701], ["O", "4a", 0.0178, 0.4278, 0.1504], ["O", "4a", 0.0705, 0.1703, 0.4668], ["O", "4a", 0.1493, 0.1725, 0.1762], ["O", "4a", 0.1833, 0.427, 0.4768], ["O", "4a", 0.1658, 0.3689, 0.7686], ["O", "4a", 0.2692, 0.1291, 0.5046], ["O", "4a", 0.2532, 0.0656, 0.8017], ["O", "4a", 0.3413, 0.1763, 0.32], ["O", "4a", 0.3668, 0.3268, 0.7998], ["O", "4a", 0.4642, 0.4202, 0.3368], ["O", "4a", 0.4488, 0.3765, 0.6237]], "relaxed_in": "r²SCAN", "starting_structure": "a calculated one from the Materials Project"}, "values": {"electron_mass_mₑ": 4.5, "electron_masses_by_direction_mₑ": {"along c": 2.7, "along b": 3.7, "normal to the bc plane": 46}, "electron_density_of_states_mass_mₑ": 5.3, "effective_density_of_conduction_states_at_300_K_per_cm3": 3e+20, "conduction_bottom_at": "zone-boundary point k = (1, 0, 0)", "distance_to_the_next_conduction_band_eV": 0.05, "hole_mass_mₑ": 5.4, "hole_masses_by_direction_mₑ": {"along c": 3.5, "along b": 3.8, "normal to the bc plane": "over 50"}, "hole_density_of_states_mass_mₑ": 7.6, "effective_density_of_valence_states_at_300_K_per_cm3": 5.3e+20, "valence_top_at": "Γ", "distance_to_the_next_valence_band_eV": 0.07}, "ground_state": {"method": "r²SCAN", "program": "dft", "energy_above_hull_meV_per_atom": 23, "magnetic_order": "none"}, "notes_on_the_results": {"notes": ["The valence band comes within 0.02 eV of its top at the zone-boundary point k = (1, 0, 0) too.", "Holes, whose edge lies at Γ: 3.54 mₑ along c, 3.79 along b and 93 normal to the bc plane, with a harmonic mean of 5.39. Their band comes within 0.02 eV of that edge at the zone-boundary point k = (1, 0, 0), where the gap counts as direct. Their density-of-states mass, with all bands and valleys, is 7.62 mₑ. At the edge's own wavevector, the next band lies 0.20 eV lower. Among the states within 0.1 eV of the edge, that vertical distance falls to about 0.07 eV."], "on_the_method": {"known_error": "We have no test on bands as narrow as its electrons' and holes', whose masses depend strongly on the functional, and whose real carriers often hop as small polarons."}}, "run_times": {"this_property": ["r²SCAN single point with band energies, 5 runs (34 atoms, 24 k-points): from 34 s (bands at 39 k-points) to 99 s (bands at 269 k-points) on 16 vCPUs (AMD EPYC), summing to 6.2 min.", "BoltzTraP2, band interpolation and Boltzmann transport (34 atoms, 12 bands, 412 irreducible k-points): 7 s on 4 vCPUs (AMD EPYC).", "Together these used 99 vCPU-minutes."]}}